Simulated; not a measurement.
{"formula": "In6Ga8Sn", "space_group": "R-3", "property": "plasma frequency and Fermi velocity", "method": {"name": "r²SCAN", "program": "The DFT code and BoltzTraP2 26.3.1", "known_error": "In our tests on 28 metals, its plasma frequencies missed the measured ones by 13% in the median and were mostly too high, most of all in the magnets Fe and FeSn, at 1.7 and 2.6 times the measured."}, "notes": ["The sums over the Fermi surface are at 300 K, without spin–orbit coupling. The plasma frequency is Drude's, unscreened. All electrons are taken to have one mean free path λ, which isn't calculated. Correlations that make electrons heavier are left out.", "The remaining notes are on the crystal's structure and ground state.", "r²SCAN puts grey tin, the reference for Sn, about 0.1 eV per atom too far below white tin, the metal (against the real difference in Mehl et al., arXiv:2010.07168). So a metal's formation energy can be about 0.1 eV too high for each Sn atom, as our fit to measured intermetallics also finds, with a wide scatter. That changes its energy above the hull only where elemental Sn is a competing phase."], "caution": "Some of these results are doubtful; see the notes after them.", "structure": {"cell": {"a": 7.146, "c": 24.042}, "sites": [["In", "18f", -0.0076, 0.3462, 0.9278], ["Ga", "6c", 0, 0, 0.3303], ["Ga", "18f", 0.0005, 0.327, 0.1437], ["Sn", "3a", 0, 0, 0]], "relaxed_in": "r²SCAN", "starting_structure": "a calculated one from the Alexandria database"}, "values": {"plasma_frequency_eV": 6.83, "rms_fermi_velocity_1e5_m_per_s": 10.1, "resistivity_times_mean_free_path_1e-16_ohm_m2": 11.5, "lowest_plasma_frequency_eV": 6.66, "highest_plasma_frequency_eV": 6.91, "resistivity_times_mean_free_path_along_best_axis_1e-16_ohm_m2": 11.3, "resistivity_times_mean_free_path_along_worst_axis_1e-16_ohm_m2": 12.1}, "ground_state": {"method": "r²SCAN", "program": "dft", "energy_above_hull_meV_per_atom": 80, "magnetic_order": "none"}, "notes_on_the_results": {"notes": ["The plasma frequency is 6.91 eV in the ab plane and 6.66 along c, with a root mean square of 6.83. On their own k-mesh, these sums have 0.41 states per eV and atom at the Fermi level.", "The resistivity times λ is 11.3 × 10⁻¹⁶ Ω m² in the ab plane and 12.1 along c, with a harmonic mean of 11.5.", "These figures aren't quite converged: between the two densest k-meshes that were used, the lowest, the middle and the highest plasma frequency differ by 0.17, 0.30 and 0.30 eV, and their root mean square by 4%.", "A check of the slopes at some points suggests that the interpolation makes the plasma frequency about 3% too low."]}, "run_times": {"this_property": ["r²SCAN single point with band energies, 16 runs (15 atoms, 196 k-points): from 7 s (bands at 43 k-points) to 2.8 min (bands at 1,709 k-points) on 16 vCPUs, summing to 15 min.", "BoltzTraP2, band interpolation and Boltzmann transport, 5 runs (15 atoms, 7 bands): from 6 s (43 irreducible k-points) to 58 s (2,622 irreducible k-points) on 4 vCPUs (Intel Xeon), summing to 2.0 min.", "BoltzTraP2, band interpolation and Boltzmann transport (15 atoms, 7 bands, 8,546 irreducible k-points): 3.8 min on 32 vCPUs (Intel Xeon).", "Together these used 6.2 vCPU-hours."]}}